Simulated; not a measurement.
{"material": "amorphous Sb₂₂As₁₉Se₅₉", "nominal_atomic_percent": {"As": 19.0, "Sb": 22.0, "Se": 59.0}, "how_its_cells_were_made": "A learned potential (a NEP) cooled 6 melts of about 100 atoms (starting temperature 1200 K) at 0.7 K/ps, under 0.3 GPa, and another, PET-MAD, annealed them. VASP, in r²SCAN+rVV10 without spin, then relaxed each glass's atoms and volume at 0 K. The melts were cooled under a load, which was chosen to bring six trial glasses near their measured densities. So fast a quench leaves more disorder than a real glass has, and the composition may really crystallise or unmix.", "cell": "Number 2 of 6. One cell's values scatter about the glass's.", "atoms_in_the_cell": {"As": 19, "Sb": 23, "Se": 60}, "structure": {"method": "A learned potential's quench, last relaxed in r²SCAN+rVV10 by our DFT code.", "cubic_cell_side_angstrom": 14.549, "positions_angstrom": {"As": [[4.84, 4.94, 10.84], [12.29, 13.37, 11.86], [0.34, 2.95, 11.15], [11.63, 3.07, 5.97], [12.72, 1.89, 11.78], [13.76, 5.24, 4.42], [8.59, 11.38, 11.7], [1.22, 6.07, 3.1], [0.41, 10.94, 12.16], [12.39, 5.56, 10.16], [3.64, 7.97, 2.08], [4.83, 2.12, 3.93], [2.85, 9.11, 13.47], [11.17, 11.49, 2.89], [11.92, 3.9, 13.06], [1.06, 2.36, 4.35], [7.93, 3.95, 3.5], [10.95, 14.31, 5.78], [2.23, 6.62, 13.75]], "Sb": [[5.1, 12.55, 13.41], [12.02, 8.61, 4.6], [9.66, 7.71, 9.48], [3.38, 5.3, 7.07], [1.7, 12.65, 8.6], [8.48, 0.06, 14.44], [6.9, 2.83, 7.6], [13.27, 9.54, 8.5], [4.56, 8.93, 5.46], [1.04, 10.5, 5.16], [7.85, 7.21, 5.77], [4.78, 13.26, 5.35], [10.14, 1.52, 9.18], [2.65, 8.1, 9.89], [6.87, 3.18, 14.5], [0.5, 12.76, 2.41], [3.47, 0.78, 0.61], [12.98, 8.24, 0.63], [5.25, 11.27, 8.97], [7.28, 7.52, 12.77], [3.73, 1.24, 10.93], [7.35, 11.18, 3.21], [9.27, 8.12, 1.25]], "Se": [[3.38, 10.59, 3.83], [11.14, 9.8, 10.0], [12.5, 13.36, 2.1], [9.43, 8.73, 7.14], [9.45, 5.53, 4.64], [7.67, 5.2, 1.46], [4.17, 7.13, 11.85], [2.15, 10.34, 7.5], [3.2, 11.73, 10.59], [11.34, 6.69, 1.95], [6.31, 0.25, 12.94], [1.1, 0.67, 1.8], [9.27, 12.99, 3.01], [7.23, 1.4, 1.86], [0.75, 13.09, 5.0], [13.5, 5.63, 12.3], [5.72, 4.33, 4.57], [0.51, 4.06, 6.04], [7.45, 8.74, 10.45], [10.48, 4.47, 11.19], [7.44, 11.3, 13.86], [4.36, 13.0, 1.36], [9.84, 13.59, 11.81], [4.52, 2.97, 8.52], [5.63, 7.73, 3.37], [12.62, 1.1, 6.97], [1.8, 5.78, 9.16], [4.7, 13.61, 7.96], [0.99, 10.32, 14.45], [9.21, 14.34, 7.44], [13.78, 11.95, 9.31], [7.1, 12.61, 10.23], [12.72, 11.27, 13.0], [2.46, 14.5, 12.94], [10.32, 1.71, 4.47], [0.4, 8.56, 11.26], [5.31, 6.85, 8.12], [3.68, 3.42, 12.35], [6.81, 11.67, 5.7], [10.12, 3.77, 7.77], [3.95, 5.94, 0.69], [12.88, 0.35, 13.63], [8.96, 9.34, 3.98], [10.67, 10.34, 0.75], [7.67, 1.98, 9.9], [4.64, 9.4, 0.42], [9.09, 2.37, 13.39], [7.34, 5.62, 8.03], [12.6, 10.65, 6.18], [2.14, 3.86, 2.76], [2.43, 7.46, 5.7], [3.07, 1.69, 5.55], [0.17, 6.12, 0.84], [13.92, 9.29, 2.84], [1.36, 1.29, 9.73], [9.8, 7.38, 13.26], [7.11, 5.08, 11.82], [13.46, 6.97, 6.05], [6.41, 0.76, 5.14], [13.56, 3.64, 9.25]]}}, "density": {"method": "The volume that VASP's r²SCAN+rVV10 gave after the learned potential's quench.", "known_error": "It was about 4% under the measured density in 32 chalcogenide glasses and films.", "g_per_cm3": 4.83}, "thermal_conductivity": {"method": "Calculated by the harmonic theory of Allen and Feldman, in r²SCAN+rVV10 without spin, by our plane-wave PAW DFT code. That relaxed the cell's atoms again at its volume, to 0.003 eV/Å, and found its force constants by perturbation theory, at 300 eV and Γ. They were interpolated to 4×4×4 wavevectors, with the long-ranged forces of the Born charges. A mode's diffusivity sums its couplings to the others by the heat flux, and we gave that sum's delta function a Gaussian's standard deviation of 0.34 meV, which is four spacings of the lower half of the modes. The modes have Bose–Einstein statistics, and the structure is frozen at every temperature. Anharmonicity, the long free paths of sound waves, any electrons' heat and a film's interfaces are left out.", "known_error": "It usually reads low, and it failed its check on changes. For about 35 chalcogenide glasses and films at room temperature, it gave a median of about 0.75 of the measured value, and 0.6 to 1.15 for eight in ten. Most bulk selenides read about 0.7, as did Ge₂Sb₂Te₅, the best-measured film, while one laboratory's films and two Te-rich glasses mostly read high. It followed the changes among bulk Ge–Ga–Se glasses, but among like tellurides it did worse than assuming none. Other temperatures are unchecked, and many such glasses soften or crystallise below 600 K.", "at_300_k_w_per_m_k": 0.161, "along_x_y_and_z_at_300_k_w_per_m_k": [0.171, 0.153, 0.158], "by_temperature_w_per_m_k": {"100 K": 0.143, "150 K": 0.153, "200 K": 0.157, "250 K": 0.159, "300 K": 0.161, "400 K": 0.162, "500 K": 0.162, "600 K": 0.163}}, "dielectric_response": {"method": "Perturbation theory in r²SCAN+rVV10 by our DFT code, on one shifted k-point, with the ions' part from the harmonic modes at Γ. One soft mode can dominate that part in a cell.", "known_error": "These weren't checked against measurements, and defect levels in a quenched cell's gap can inflate them. In 99 chalcogenide cells the electronic constant was a median 6% above that of a method in VASP, and the static one 9%. In this cell, the program warned that the k-points may be too few for this response.", "electronic_dielectric_constant": 9.73, "static_dielectric_constant": 21.5, "mean_born_charges_e": {"As": 1.89, "Sb": 3.07, "Se": -1.78}}, "run_times": ["r²SCAN+rVV10 relaxation, perturbation theory with a field and Allen–Feldman sums in our DFT code (102 atoms): 1,347 s on 16 vCPUs (AMD EPYC)."]}